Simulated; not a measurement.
{"formula": "HfIrSn", "space_group": "P-62m", "property": "Mössbauer parameters", "of": {"nucleus": "193Ir"}, "method": {"name": "r²SCAN", "program": "dft", "known_error": "These runs use's own PAW data, which differ from the ground state's."}, "notes": ["Spin–orbit coupling is left out, which can move the gradients at and beside Hf, Ir and Sn. In our tests it moved some heavy elements' by next to nothing, and Bi's in Bi₂Se₃ by over half.", "The remaining notes are on the crystal's structure and ground state.", "A real form can lie above another if it is made at high pressure or temperature. DFT can also misrank two forms, as r²SCAN puts rutile above anatase, and hcp Co above bcc."], "values": {"sites": {"Ir1": {"isomer_shift_mm_per_s": 0.6, "quadrupole_splitting_mm_per_s": 1.89, "Vzz_1e21_V_per_m2": 12.2, "asymmetry": 0, "Vzz_axis": "along c"}, "Ir2": {"isomer_shift_mm_per_s": 0.62, "quadrupole_splitting_mm_per_s": 4.71, "Vzz_1e21_V_per_m2": 30.5, "asymmetry": 0, "Vzz_axis": "along c"}}, "mean_isomer_shift_mm_per_s": 0.61}, "structure": {"cell": {"a": 7.302, "c": 3.697}, "sites": [["Hf", "3f", 0.3945, 0, 0], ["Ir", "1a", 0, 0, 0], ["Ir", "2d", "1/3", "2/3", 0.5], ["Sn", "3g", 0.7326, 0, 0.5]], "relaxed_in": "r²SCAN", "starting_structure": "a calculated one from the Materials Project"}, "ground_state": {"method": "r²SCAN", "program": "dft", "energy_above_hull_meV_per_atom": 43, "magnetic_order": "none"}, "notes_on_the_results": {"notes": ["The parameters are for atoms at rest. Velocities are for the γ ray of 73 keV. The splitting has the sign of eQVzz, for the ground level's tabulated quadrupole moment Q of +751 mb (Stone, IAEA, INDC(NDS)-0833, 2021). A site's number counts its element's sites in the structure's order.", "By Löwdin's projections in the DFT code, Ir1's d orbitals hold 8.11 electrons, and dxy + dx²−y² − (dxz + dyz)/2 − dz² is −0.05, with z along the axis of Vzz; Ir2's d orbitals hold 8.11 electrons, and dxy + dx²−y² − (dxz + dyz)/2 − dz² is 0.00, with z along the axis of Vzz. These counts move charge from anions to cations, so they compare only between sites with like neighbours, and to about 0.03 electron. A positive imbalance makes Vzz more positive, but uneven p orbitals, which aren't counted, often outweigh it.", "The isomer shift is against Ir metal, from the density at the nucleus by a straight line that is fitted to the measured shifts of 7 sites. So few sites make the known error itself unsure, and five of them are complex ions, which we calculated in salts of our own choice.", "The remaining notes are on the crystal's structure and ground state.", "The crystal lies 43 meV per atom above another structure of this formula, one from OQMD in space group F-43m."]}, "run_times": {"this_property": ["r²SCAN single point with electric field gradients (9 atoms, 2,662 k-points): 94 s on 4 vCPUs (Intel Xeon).", "r²SCAN single point with electric field gradients on a coarser k-mesh as a check (9 atoms, 1,377 k-points): 92 s on 4 vCPUs (Intel Xeon).", "r²SCAN single point (9 atoms, 637 k-points): 34 s on 4 vCPUs (AMD EPYC).", "Together these used 15 vCPU-minutes."]}}